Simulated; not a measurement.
{"material": "amorphous SiO₂/largely crystalline HfO₂ with an oxide layer of 75% Na and 25% Ta", "family": "dipole layers between amorphous silica and largely crystalline hafnia", "design": {"dopant": "Na", "codopant": "Ta", "share": 25}, "added_cations_1e14_per_cm2": {"Na": 5.44, "Ta": 1.81}, "method": "Learned potentials made this structure. NEP89 quenched the two films, and PET-MAD relaxed them, and then, with every mass set to 25 u, melted the middle of the stack at 5000 K, held it at 3200 K for 4.5 ps, cooled it to 1400 K in 9 ps and then to 100 K, and relaxed it. r²SCAN at 500 eV (PAW, Γ point, dipole correction) then relaxed it for up to 12 steps, towards 0.12 eV/Å. Atoms tagged 0 stayed where the potentials put them, and those tagged 2 moved as one body. The undoped stacks' and crystalline oxides' values were calculated beforehand in the DFT code, with the same PAW files. A threshold shift is the vacuum step of a blank, which is the same stack with a layer of HfO₂, less this stack's.", "check_against_measurements": "This method missed its check: for six elements, differences between mean shifts were 0.32 V off, where 0.25 was allowed and predicting no change gives 0.44. That supports a large change's direction, and not its size. The other quantities are unchecked. No measured shift was compared for Na.", "limits": "There is no silicon channel, gate metal or fixed charge, and the layer was put at the interface by hand. The potentials have no explicit long-range electrostatics. PET-MAD's energies favour large dipoles more than r²SCAN's do, so it probably exaggerates differences between layers. The slab's free faces can set its gap. The melt's height is fixed by an assumed volume for each oxide, which the added thickness mostly repeats.", "note": "This is one small glass. Its step scatters from glass to glass by 0.6 to 1.2 V, depending on the layer, so only the mean of many is a prediction. A state's shares are as the DFT code divides it among the atoms, and another division would give other shares.", "zero_of_the_shifts": "The blank only adds HfO₂ to HfO₂, which should shift nothing, yet its vacuum step lies 0.26 ± 0.05 V from that of the stack with no layer, for an unknown cause. So the zero of these shifts is unsure by about that much, and those from the blank were mostly more negative than the measured ones.", "threshold_shift_of_all_cells_V": {"mean": -1.334, "standard_error": 0.088, "cells": 127, "mean_from_the_stack_with_no_layer": -1.066}, "r2SCAN": {"vacuum_step_hafnia_less_silica_eV": 0.484, "slab_gap_eV": 3.788, "highest_filled_state_shares": {"O": 0.95, "Si": 0.0, "Hf": 0.05, "Na": 0.0, "Ta": 0.0}, "lowest_empty_state_shares": {"O": 0.36, "Si": 0.04, "Hf": 0.04, "Na": 0.01, "Ta": 0.54}, "threshold_shift_V": -1.368, "largest_force_left_eV_per_angstrom": 0.119, "dopants": {"Na": {"effective_coordination_number": 3.71, "oxygen_bond_angstrom": 2.363, "share_of_its_oxygens_on_Si": 0.4, "share_of_its_oxygens_on_Hf": 0.6}, "Ta": {"effective_coordination_number": 5.71, "oxygen_bond_angstrom": 1.977, "share_of_its_oxygens_on_Si": 0.33, "share_of_its_oxygens_on_Hf": 0.67}}, "Si_O_Si_bridges": 45, "oxygens_on_one_Si": 6, "O_O_bonds": 0}, "structure_from_the_learned_potentials": {"cell_angstrom": [10.5, 10.5, 29.0], "elements": "O Si O O O O Si O O O Si O O Si O O Si Si Si O O Si O O O Si Si O Si O O O Si O O Si Si O O Si O Si O Si O O O O Si Si O O Si O O Si O O Si O O O O O O O Si O O O Si O O O Hf O O O O O Hf O O Hf O O Hf O O O Hf O O O Hf O O O Hf O Hf O O O O O O O O O O O Hf O O Hf Hf Hf O O Hf O O Hf Hf Hf Hf Hf Hf Hf O O O Hf Hf Hf O O O O O O Hf O O O O Na Na O O Ta Ta Na Na O Na O O Na", "tags": "0100100010110011011101001011001101001001100010000001001000010111011011111122122211121122122121122121112221121222221121222221212221111111211112121111111111111111", "positions_angstrom": [[7.891, 5.193, 6.566], [9.314, 1.815, 10.766], [6.822, 0.282, 8.296], [1.609, 0.13, 8.247], [1.938, 1.444, 10.471], [0.536, 1.276, 6.125], [8.693, 3.921, 7.23], [8.406, 7.182, 8.268], [9.284, 1.07, 12.117], [0.491, 7.145, 8.16], [8.99, 4.58, 10.339], [7.857, 1.846, 10.057], [2.058, 3.404, 5.616], [9.74, 7.282, 9.206], [9.625, 6.073, 10.314], [7.137, 8.872, 10.066], [4.563, 2.6, 8.505], [1.557, 6.89, 13.477], [3.394, 5.049, 11.72], [7.496, 4.452, 10.977], [5.439, 8.671, 7.999], [10.181, 8.666, 11.898], [3.94, 5.146, 5.478], [1.858, 6.798, 5.887], [3.115, 5.424, 10.162], [4.308, 0.776, 6.176], [6.265, 5.466, 10.937], [0.314, 7.278, 12.474], [6.03, 9.64, 9.15], [7.02, 7.79, 6.093], [5.813, 8.899, 12.276], [3.312, 1.158, 12.571], [7.302, 1.797, 8.562], [10.114, 8.535, 10.209], [4.41, 7.724, 5.732], [0.564, 7.515, 6.564], [7.199, 8.338, 11.597], [9.622, 7.086, 5.936], [4.414, 2.258, 5.427], [3.123, 2.15, 11.323], [0.742, 9.769, 12.341], [1.221, 1.483, 9.049], [6.127, 2.892, 8.603], [3.434, 6.524, 6.214], [5.046, 5.006, 11.94], [3.928, 3.719, 7.55], [5.436, 10.142, 5.819], [4.317, 1.161, 7.768], [8.194, 6.815, 6.687], [3.628, 3.622, 5.961], [8.135, 2.38, 7.278], [2.817, 6.189, 12.683], [0.884, 2.815, 6.546], [3.536, 6.479, 7.823], [10.177, 1.314, 9.446], [1.424, 10.497, 6.625], [8.848, 4.271, 8.791], [2.868, 0.084, 5.888], [5.616, 8.594, 6.383], [9.85, 3.404, 11.034], [0.703, 9.109, 6.306], [6.965, 6.753, 11.623], [2.753, 3.595, 12.0], [4.877, 10.152, 10.167], [10.112, 3.799, 6.457], [4.124, 2.544, 10.079], [4.134, 6.358, 9.313], [1.507, 2.741, 8.062], [5.633, 5.71, 9.455], [8.575, 8.767, 12.324], [4.533, 8.961, 11.247], [4.268, 7.707, 10.219], [8.133, 6.899, 14.797], [3.167, 9.125, 11.972], [10.066, 0.634, 22.043], [8.319, 10.018, 21.756], [7.367, 6.856, 17.635], [6.567, 9.696, 23.568], [8.317, 7.294, 21.564], [8.314, 2.045, 21.557], [9.606, 5.468, 15.076], [10.445, 3.255, 19.264], [5.219, 3.476, 18.446], [4.815, 8.549, 23.145], [9.84, 4.031, 16.475], [10.021, 0.823, 19.962], [1.315, 8.55, 23.149], [1.315, 4.772, 21.759], [6.804, 9.179, 16.36], [4.815, 10.019, 21.754], [8.315, 3.296, 23.143], [6.467, 1.754, 15.348], [8.316, 4.77, 21.757], [8.563, 4.016, 14.263], [8.612, 2.259, 19.443], [3.067, 2.003, 23.512], [3.07, 7.255, 23.521], [8.048, 3.866, 18.355], [6.566, 5.883, 22.048], [3.097, 0.602, 19.932], [6.361, 5.135, 17.996], [2.897, 2.998, 19.094], [4.813, 4.771, 21.757], [6.562, 7.255, 23.516], [6.565, 2.004, 23.51], [1.676, 5.174, 17.826], [6.739, 4.496, 16.146], [4.812, 7.296, 21.561], [9.782, 6.616, 16.822], [4.813, 2.045, 21.557], [10.062, 2.002, 23.515], [1.315, 10.02, 21.756], [3.065, 0.634, 22.042], [1.312, 7.298, 21.566], [9.72, 6.209, 19.759], [8.039, 2.969, 16.078], [8.317, 8.548, 23.147], [10.435, 0.448, 16.113], [3.064, 9.696, 23.569], [1.312, 2.047, 21.559], [4.814, 3.296, 23.142], [10.067, 9.695, 23.572], [10.063, 7.253, 23.525], [10.29, 5.042, 18.217], [10.065, 5.886, 22.05], [1.322, 1.69, 19.377], [1.314, 3.298, 23.145], [6.567, 0.633, 22.041], [3.064, 5.886, 22.049], [7.064, 10.201, 18.121], [6.674, 5.984, 19.925], [3.616, 2.904, 16.058], [6.671, 1.18, 19.788], [4.684, 1.282, 15.873], [3.372, 4.237, 17.527], [4.679, 1.842, 19.414], [6.565, 4.444, 23.57], [4.527, 5.847, 17.414], [6.567, 8.928, 19.53], [1.139, 0.942, 17.592], [5.054, 0.602, 17.744], [10.065, 4.443, 23.573], [8.026, 7.475, 19.496], [3.063, 4.444, 23.572], [3.905, 10.227, 14.822], [8.754, 8.958, 18.157], [1.292, 0.606, 14.658], [6.555, 5.025, 13.992], [1.838, 9.33, 10.133], [9.279, 1.617, 15.159], [0.943, 5.73, 14.398], [2.423, 10.093, 13.577], [8.408, 8.006, 16.326], [4.388, 8.695, 19.841], [8.004, 0.336, 13.783], [8.404, 1.267, 17.657], [10.311, 2.577, 13.411], [2.129, 8.222, 14.226], [9.641, 9.226, 15.555], [4.679, 8.045, 15.868]]}, "structure_after_r2SCAN": {"cell_angstrom": [10.5, 10.5, 29.0], "elements": "O Si O O O O Si O O O Si O O Si O O Si Si Si O O Si O O O Si Si O Si O O O Si O O Si Si O O Si O Si O Si O O O O Si Si O O Si O O Si O O Si O O O O O O O Si O O O Si O O O Hf O O O O O Hf O O Hf O O Hf O O O Hf O O O Hf O O O Hf O Hf O O O O O O O O O O O Hf O O Hf Hf Hf O O Hf O O Hf Hf Hf Hf Hf Hf Hf O O O Hf Hf Hf O O O O O O Hf O O O O Na Na O O Ta Ta Na Na O Na O O Na", "tags": "0100100010110011011101001011001101001001100010000001001000010111011011111122122211121122122121122121112221121222221121222221212221111111211112121111111111111111", "positions_angstrom": [[7.891, 5.193, 6.566], [9.293, 1.842, 10.809], [6.822, 0.282, 8.296], [1.609, 0.13, 8.247], [1.972, 1.461, 10.444], [0.536, 1.276, 6.125], [8.693, 3.921, 7.23], [8.406, 7.182, 8.268], [9.186, 1.155, 12.19], [0.491, 7.145, 8.16], [8.939, 4.604, 10.34], [7.859, 1.853, 10.05], [2.058, 3.404, 5.616], [9.74, 7.282, 9.206], [9.609, 6.079, 10.309], [7.111, 8.855, 10.064], [4.563, 2.6, 8.505], [1.41, 6.959, 13.501], [3.299, 5.117, 11.753], [7.432, 4.484, 10.94], [5.439, 8.671, 7.999], [10.118, 8.726, 11.85], [3.94, 5.146, 5.478], [1.858, 6.798, 5.887], [3.03, 5.518, 10.194], [4.308, 0.776, 6.176], [6.203, 5.502, 10.97], [0.241, 7.337, 12.416], [6.03, 9.64, 9.15], [7.02, 7.79, 6.093], [5.77, 8.945, 12.263], [3.337, 1.211, 12.552], [7.302, 1.797, 8.562], [10.058, 8.565, 10.161], [4.41, 7.724, 5.732], [0.564, 7.515, 6.564], [7.152, 8.362, 11.613], [9.622, 7.086, 5.936], [4.414, 2.258, 5.427], [3.119, 2.199, 11.315], [0.684, 9.843, 12.213], [1.221, 1.483, 9.049], [6.127, 2.892, 8.603], [3.434, 6.524, 6.214], [4.956, 5.094, 11.961], [3.928, 3.719, 7.55], [5.436, 10.142, 5.819], [4.317, 1.161, 7.768], [8.194, 6.815, 6.687], [3.628, 3.622, 5.961], [8.135, 2.38, 7.278], [2.67, 6.194, 12.756], [0.884, 2.815, 6.546], [3.536, 6.479, 7.823], [10.189, 1.336, 9.502], [1.424, 10.497, 6.625], [8.848, 4.271, 8.791], [2.868, 0.084, 5.888], [5.616, 8.594, 6.383], [9.798, 3.443, 11.055], [0.703, 9.109, 6.306], [6.92, 6.776, 11.662], [2.703, 3.637, 11.967], [4.878, 10.194, 10.146], [10.112, 3.799, 6.457], [4.13, 2.592, 10.075], [4.082, 6.405, 9.339], [1.507, 2.741, 8.062], [5.574, 5.75, 9.486], [8.533, 8.81, 12.293], [4.49, 9.027, 11.239], [4.207, 7.781, 10.2], [7.848, 7.116, 14.853], [3.132, 9.191, 11.972], [9.504, 0.831, 22.062], [7.756, 10.215, 21.775], [6.966, 7.014, 17.619], [6.004, 9.893, 23.586], [7.755, 7.491, 21.582], [7.752, 2.242, 21.575], [9.325, 5.7, 15.152], [9.953, 3.432, 19.27], [4.695, 3.744, 18.573], [4.253, 8.746, 23.164], [9.472, 4.272, 16.557], [9.466, 1.023, 19.969], [0.753, 8.747, 23.167], [0.752, 4.969, 21.777], [6.445, 9.374, 16.37], [4.253, 10.216, 21.772], [7.753, 3.492, 23.161], [6.135, 1.957, 15.308], [7.754, 4.966, 21.775], [8.281, 4.274, 14.311], [8.088, 2.471, 19.489], [2.504, 2.2, 23.531], [2.508, 7.451, 23.54], [7.585, 4.081, 18.366], [6.003, 6.08, 22.066], [2.57, 0.777, 19.946], [5.916, 5.32, 18.004], [2.374, 3.1, 19.001], [4.251, 4.968, 21.776], [6.0, 7.452, 23.534], [6.002, 2.2, 23.529], [1.298, 5.406, 18.003], [6.312, 4.616, 16.157], [4.25, 7.493, 21.58], [9.448, 6.849, 16.904], [4.251, 2.242, 21.575], [9.5, 2.199, 23.534], [0.753, 10.217, 21.774], [2.503, 0.831, 22.06], [0.75, 7.495, 21.585], [9.195, 6.397, 19.81], [7.685, 3.174, 16.169], [7.755, 8.745, 23.166], [10.265, 0.617, 15.913], [2.502, 9.893, 23.587], [0.75, 2.244, 21.577], [4.252, 3.492, 23.161], [9.505, 9.892, 23.59], [9.501, 7.45, 23.543], [9.897, 5.263, 18.314], [9.503, 6.082, 22.069], [0.791, 1.843, 19.382], [0.752, 3.495, 23.163], [6.005, 0.829, 22.059], [2.502, 6.083, 22.068], [6.587, 10.405, 18.143], [6.135, 6.18, 19.923], [3.217, 3.077, 16.054], [6.133, 1.347, 19.83], [4.356, 1.504, 15.836], [2.943, 4.42, 17.528], [4.149, 2.02, 19.427], [6.002, 4.641, 23.589], [4.107, 6.028, 17.333], [6.005, 9.09, 19.484], [0.641, 1.067, 17.588], [4.621, 0.851, 17.709], [9.502, 4.64, 23.591], [7.488, 7.663, 19.53], [2.501, 4.641, 23.591], [3.664, 10.345, 14.866], [8.281, 9.151, 18.236], [1.12, 0.777, 14.467], [6.322, 5.404, 14.104], [1.799, 9.324, 10.146], [8.992, 1.839, 15.232], [0.704, 5.904, 14.475], [2.318, 10.183, 13.532], [8.063, 8.229, 16.408], [3.808, 8.908, 19.869], [7.615, 0.685, 13.814], [7.802, 1.536, 17.706], [9.964, 2.866, 13.465], [1.97, 8.329, 14.186], [9.316, 9.431, 15.606], [4.396, 8.116, 16.153]]}, "run_times": ["melt and quench of 2 cells with the learned potential PET-MAD, 64 runs (160 atoms): 1,994 to 6,026 s each on 4 vCPUs (AMD EPYC, Intel Xeon).", "r²SCAN relaxation, 127 runs (160 atoms): 106 to 1,113 s each on 16 vCPUs (AMD EPYC, Intel Xeon).", "HSE06 single point, 4 runs (160 atoms): 590 to 739 s each on 16 vCPUs (AMD EPYC, Intel Xeon)."]}